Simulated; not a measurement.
{"subject": "A step of wet etching: the In–O bond of In(OH)₂(H₂O)–OSi(OH)₃, attacked in water by F⁻, with 3 further water molecules", "context": "The cluster is a free molecule that stands for one site of a silicate of In, with no lattice to hold it. A metal starts with at most four neighbours here, fewer than it has in many solids, and so may react far more easily than its film. Its levels include its uptake of water, which is taken to be fast, so they aren't like for like with a nonmetal's. It can take up only the case's own few waters, which it shares with any second metal, so it may still have too few. The etchant is met in ammonium fluoride and buffered HF. Clusters and etchants are crossed systematically, so this needn't be a workable etch, and one step's rate isn't a film's etch rate.", "cluster_smiles": "O[Si](O)(O)[O:2][In:1]([OH])([OH])<-[OH2]", "etchant_smiles": "[F-:3]", "numbered_atoms": "1 is the centre, 2 leaves it, and 3 or an atom like it attacks. Protons on N, O, S and halogens are free to move, so the names are of the starting forms.", "total_charge": -1, "method": {"search": "A learned potential (OrbMol-v2), with a correction for the solvent that we fitted to DFT, searched at random for the complexes, intermediates and saddles, with protons passing directly or by way of the other molecules. It kept only paths on which the named etchant breaks the named bond, though a water may bind the centre too, and which leave the cluster's other bonds whole. So an attack by another of the molecules, on another bond or on a capping group may be faster. It also left out structures with a further bridge to a metal, which can be much lower. Most of that search ran on a quicker network that we taught to copy the potential, which then refined the lowest. A second search tried more of the waters on each metal, and other ways of sharing them and their protons, at the minima and saddles of the likelier paths, and a third did so again at those that then seemed to decide the barrier. DFT converged those that seemed clearly lower, and ωB97M-V chose among them. B3LYP-D4 binds each of a metal's ligands about 10 kJ/mol more weakly than ωB97M-V. That, and its liking for H₃O⁺, were then allowed for in choosing those forms, the paths and the side wells. All structures are closed shells, so no path by way of radicals, or of the solid's own electrons and holes, was searched.", "structures_and_vibrations": "B3LYP-D4 in PySCF, in a C-PCM continuum of water with SMD's radii (but at least 2 Å for metals), then converged the lowest candidates, followed each saddle downhill to both its ends by relaxations in short steps, and gave the vibrations, by differences of its forces. Its basis is def2-SVP on H to F, and def2-TZVP on heavier atoms without the main groups' f functions, with diffuse functions on N, chalcogens and halogens. Every structure, vibration and energy here is from DFT or beyond. ", "energies": "Final energies are single points by PySCF, in the def2-TZVPD basis with density fitting, in SMD's continuum of water at 25 °C, with SMD18's radii for Br and I and at least 2 Å for each metal. Elements past Kr have def2's scalar-relativistic core potentials, and there is no other relativity, no spin–orbit coupling and no counterpoise correction. The second continuum is C-PCM, with 1.2 times the van der Waals radii (1.32 Å for H, and at least 2.4 Å for metals) and no surface tensions. The values in a vacuum are on the same structures. There most ions with two or more negative charges don't bind their last electrons, which only the basis holds in. CCSD(T) is a composite estimate of its basis limit in a vacuum, with ωB97M-V's solvation energy added: Hartree–Fock in quadruple zeta, MP2's correlation extrapolated from triple and quadruple zeta (both by PySCF), and Psi4's DLPNO-CCSD(T) less its local MP2 in triple zeta, with its normal cut-offs, but for a tight one on pairs and looser ones on triples. The bases are jun-cc-pV(n+d)Z for H, B to F and Al to Cl, cc-pwCVnZ for the d block, and aug-cc-pwCVnZ less its highest diffuse shell for the heavier p block, with core potentials from Cu on. The d block's outer cores and the heavier p block's d shells are correlated, and other cores are frozen. On 14 small reactions of ours, the local approximation was 0.014 eV (0.6% of their mean size) from canonical CCSD(T) on average, and at most 0.04 eV (3%), and bound every complex a little too weakly.", "charges_and_bond_orders": "Charges, Wiberg's bond orders (both in intrinsic atomic orbitals) and frontier levels are ωB97M-V's in SMD. Atoms are numbered by their lines in that point's own structure, and angles are in degrees.", "free_energies": "A free energy adds to each method's energy the zero-point and thermal terms of a rigid rotor and harmonic oscillator, with Grimme's free-rotor entropy for soft modes, at 1 mol/L. Each state is the lowest arrangement that was found for it, with no symmetry number or entropy of conformers, so values are for one bond. Changes of conformer and of hydrogen bonds, the moves of protons away from an intermediate's centre or within the reactants' and products' complexes, and a metal's uptake of water are all taken to be fast.", "barriers_and_rates": "The barrier is the largest rise in free energy along the path, from the separate reactants, their complex, or any intermediate that is reached before that rise's top. B3LYP-D4, with estimated thermal terms, judges which minima off the path are so reached. But where such a minimum seemed deep enough to raise the barrier, and its way in lay within about 30 kJ/mol of that top, ωB97M-V at 25 °C settles it for all methods. Every method's barrier is along the path that is lowest by ωB97M-V, which needn't be its own lowest. Rates are Eyring's, with no tunnelling or recrossing. The continuum is that of pure water at 25 °C at every temperature, which is a rough stand-in for a hot or concentrated bath, and its own entropy is counted in the energy. Bringing molecules together costs a gas's entropy here, so a barrier from the separate reactants probably grows too fast with temperature, by roughly 15 kJ/mol in 100 K, and these rates give no reliable activation energy."}, "known_errors": "These calculations missed their check against measurements, in every method. On 31 measured rates of molecules in water, ωB97M-V's barriers are 13 kJ/mol (17%) off on average, which is over a hundredfold in rate. It orders 49 of 53 clearly different pairs of molecules' rates rightly, but its differences are about as far off as the measured ones are large. Against 19 etch rates of Si, Ge and their compounds, each taken as one site's barrier, it's 27 kJ/mol (30%) off, and orders only 16 of 21 clear pairs rightly, so it doesn't predict selectivities. Its 22 activation energies are 30 kJ/mol (51%) too low on average. No molecule tested an oxidation, fluoride's attack on Si, or any bond of Si or Ge but Si–O, and nothing tested HfO₂, ZrO₂, a low-k film or any III–V compound but AlN. For metals, ωB97M-V's barriers are 15 kJ/mol (29%) too low on average for eight exchanges on dissolved Al and Ga. Against nine etch rates of metals' oxides they are 44 (54%) too low, and order only 8 of 14 clear pairs rightly. In our own tests, three new searches in place of the one, with an earlier and less thorough way of following them up, moved 102 barriers by 4 kJ/mol (6%) on average, 13 of them by over 10, and by at most 26. Converging and vibrating the structures again in a triple-zeta basis on every atom moved 21 smaller cases' barriers by 1.2 kJ/mol (1.4%) on average, and by at most 4. The forces leave out the grid's response. Adding it, on a finer grid, moved 34 structures' free energies by 0.3 kJ/mol on average (0.4% of a typical barrier), and by at most 3.", "separate_reactants": {"about": "The zero of every level is the cluster alone at 1 mol/L, and the etchant together with its waters at 1 mol/L, each in the continuum. Its metal has taken up no more water there, so the other levels include any that it then binds.", "cluster": {"centre": "In6", "centre's_charge": 1.67, "centre's_neighbours": [{"atoms": "In6–O5", "group": "O(Si), which leaves", "length_ang": 2.059, "bond_order": 0.5, "charge": -1.08, "hydrogen_bonds_accepted": 0}, {"atoms": "In6–O7", "group": "OH", "length_ang": 2.037, "bond_order": 0.63, "charge": -0.98, "hydrogen_bonds_accepted": 0, "angle_from_the_leaving_atom": 112}, {"atoms": "In6–O8", "group": "OH₂", "length_ang": 2.235, "bond_order": 0.29, "charge": -0.74, "hydrogen_bonds_accepted": 0, "angle_from_the_leaving_atom": 94}, {"atoms": "In6–O9", "group": "OH", "length_ang": 2.036, "bond_order": 0.63, "charge": -0.98, "hydrogen_bonds_accepted": 0, "angle_from_the_leaving_atom": 109}], "highest_filled_eV": -10.8, "lowest_empty_eV": 0.051}, "etchant_with_its_waters": {"molecules": "F⁻ + 3 H₂O", "highest_filled_eV": -11.043, "imaginary_modes_counted_as_real_per_cm": ["44i"]}}, "mechanism": "binding first: the metal takes a new group, beside its waters or in place of one, and the bond breaks afterwards", "lowest_path_found": [{"point": "the reactants' complex", "molecules": "InSiH₁₁O₉ + F⁻ + H₂O", "free_energy_at_25_C_kJ_per_mol": {"ωB97M-V": -22.0, "PBE0-D3(BJ)": -13.4, "r²SCAN-D4": -36.6, "LC-ωPBE-D3(BJ)": -10.9, "ωB97M-V in C-PCM": -41.7}, "energy_without_thermal_terms_by_ωB97M-V_kJ_per_mol": -112.4, "centre": "In6", "centre's_charge": 1.56, "centre's_neighbours": [{"atoms": "In6–O5", "group": "O(Si), which leaves", "length_ang": 2.14, "bond_order": 0.4, "charge": -1.06, "hydrogen_bonds_accepted": 1}, {"atoms": "In6–O7", "group": "OH", "length_ang": 2.083, "bond_order": 0.56, "charge": -1.01, "hydrogen_bonds_accepted": 0, "angle_from_the_leaving_atom": 166}, {"atoms": "In6–O8", "group": "OH", "length_ang": 2.126, "bond_order": 0.47, "charge": -0.97, "hydrogen_bonds_accepted": 1, "angle_from_the_leaving_atom": 87}, {"atoms": "In6–O9", "group": "OH₂", "length_ang": 2.334, "bond_order": 0.25, "charge": -0.75, "hydrogen_bonds_accepted": 0, "angle_from_the_leaving_atom": 93}, {"atoms": "In6–O11", "group": "OH₂", "length_ang": 2.288, "bond_order": 0.27, "charge": -0.74, "hydrogen_bonds_accepted": 0, "angle_from_the_leaving_atom": 86}, {"atoms": "In6–O13", "group": "OH₂", "length_ang": 2.344, "bond_order": 0.24, "charge": -0.75, "hydrogen_bonds_accepted": 0, "angle_from_the_leaving_atom": 79}]}, {"point": "saddle 1", "what": "Between the two ends of its descents, In6–F10 forms.", "unstable_mode_per_cm": "104i", "that_mode_mostly_changes": ["In6–F10"], "free_energy_at_25_C_kJ_per_mol": {"ωB97M-V": -8.4, "PBE0-D3(BJ)": -3.6, "r²SCAN-D4": -23.4, "LC-ωPBE-D3(BJ)": 1.9, "ωB97M-V in C-PCM": -24.3}, "energy_without_thermal_terms_by_ωB97M-V_kJ_per_mol": -98.1, "centre": "In6", "centre's_charge": 1.57, "centre's_neighbours": [{"atoms": "In6–O5", "group": "O(Si), which leaves", "length_ang": 2.146, "bond_order": 0.41, "charge": -1.06, "hydrogen_bonds_accepted": 1}, {"atoms": "In6–O7", "group": "OH", "length_ang": 2.067, "bond_order": 0.58, "charge": -1.01, "hydrogen_bonds_accepted": 0, "angle_from_the_leaving_atom": 104}, {"atoms": "In6–O8", "group": "OH₂", "length_ang": 2.282, "bond_order": 0.28, "charge": -0.74, "hydrogen_bonds_accepted": 0, "angle_from_the_leaving_atom": 164}, {"atoms": "In6–F10", "group": "F", "length_ang": 2.791, "bond_order": 0.1, "charge": -0.68, "hydrogen_bonds_accepted": 3, "angle_from_the_leaving_atom": 81}, {"atoms": "In6–O11", "group": "OH", "length_ang": 2.096, "bond_order": 0.51, "charge": -0.95, "hydrogen_bonds_accepted": 1, "angle_from_the_leaving_atom": 93}, {"atoms": "In6–O12", "group": "OH₂", "length_ang": 2.262, "bond_order": 0.28, "charge": -0.76, "hydrogen_bonds_accepted": 0, "angle_from_the_leaving_atom": 88}]}, {"point": "intermediate 1", "what": "an intermediate with the bond whole, and a new group other than water on the metal", "molecules": "InSiH₇O₇F⁻ + 3 H₂O", "free_energy_at_25_C_kJ_per_mol": {"ωB97M-V": -32.2, "PBE0-D3(BJ)": -29.2, "r²SCAN-D4": -45.3, "LC-ωPBE-D3(BJ)": -21.8, "ωB97M-V in C-PCM": -57.2}, "energy_without_thermal_terms_by_ωB97M-V_kJ_per_mol": -124.2, "centre": "In6", "centre's_charge": 1.6, "centre's_neighbours": [{"atoms": "In6–O5", "group": "O(Si), which leaves", "length_ang": 2.112, "bond_order": 0.43, "charge": -1.07, "hydrogen_bonds_accepted": 1}, {"atoms": "In6–O7", "group": "OH", "length_ang": 2.084, "bond_order": 0.52, "charge": -0.95, "hydrogen_bonds_accepted": 1, "angle_from_the_leaving_atom": 109}, {"atoms": "In6–O8", "group": "OH", "length_ang": 2.075, "bond_order": 0.55, "charge": -0.94, "hydrogen_bonds_accepted": 1, "angle_from_the_leaving_atom": 119}, {"atoms": "In6–O9", "group": "OH₂", "length_ang": 2.297, "bond_order": 0.27, "charge": -0.76, "hydrogen_bonds_accepted": 0, "angle_from_the_leaving_atom": 90}, {"atoms": "In6–F10", "group": "F", "length_ang": 2.142, "bond_order": 0.35, "charge": -0.69, "hydrogen_bonds_accepted": 1, "angle_from_the_leaving_atom": 91}]}, {"point": "saddle 2", "what": "Between the two ends of its descents, H22 moves from O11 to O13 and H25 moves from O13 to O5.", "unstable_mode_per_cm": "1171i", "that_mode_mostly_changes": ["O13–H22", "O11–H22", "O13–H25", "O5–H25"], "free_energy_at_25_C_kJ_per_mol": {"ωB97M-V": -2.8, "PBE0-D3(BJ)": -5.5, "r²SCAN-D4": -32.2, "LC-ωPBE-D3(BJ)": 1.5, "ωB97M-V in C-PCM": -33.8}, "energy_without_thermal_terms_by_ωB97M-V_kJ_per_mol": -73.2, "centre": "In6", "centre's_charge": 1.57, "centre's_neighbours": [{"atoms": "In6–O5", "group": "OH(Si), which leaves", "length_ang": 2.326, "bond_order": 0.25, "charge": -0.97, "hydrogen_bonds_accepted": 0}, {"atoms": "In6–O7", "group": "OH", "length_ang": 2.134, "bond_order": 0.46, "charge": -0.96, "hydrogen_bonds_accepted": 1, "angle_from_the_leaving_atom": 89}, {"atoms": "In6–O8", "group": "OH₂", "length_ang": 2.315, "bond_order": 0.26, "charge": -0.74, "hydrogen_bonds_accepted": 0, "angle_from_the_leaving_atom": 83}, {"atoms": "In6–F10", "group": "F", "length_ang": 2.086, "bond_order": 0.42, "charge": -0.73, "hydrogen_bonds_accepted": 0, "angle_from_the_leaving_atom": 171}, {"atoms": "In6–O11", "group": "OH", "length_ang": 2.194, "bond_order": 0.37, "charge": -0.85, "hydrogen_bonds_accepted": 1, "angle_from_the_leaving_atom": 85}, {"atoms": "In6–O12", "group": "OH", "length_ang": 2.15, "bond_order": 0.42, "charge": -0.9, "hydrogen_bonds_accepted": 2, "angle_from_the_leaving_atom": 84}], "other_changing_bonds": [{"atoms": "O5–H25", "length_ang": 1.159, "bond_order": 0.46}, {"atoms": "O11–H22", "length_ang": 1.214, "bond_order": 0.42}, {"atoms": "O13–H22", "length_ang": 1.212, "bond_order": 0.43}, {"atoms": "O13–H25", "length_ang": 1.266, "bond_order": 0.37}]}, {"point": "intermediate 2", "what": "an intermediate with the bond whole, and a new group other than water on the metal", "molecules": "InSiH₇O₇F⁻ + 3 H₂O", "free_energy_at_25_C_kJ_per_mol": {"ωB97M-V": -12.0, "PBE0-D3(BJ)": -14.2, "r²SCAN-D4": -28.2, "LC-ωPBE-D3(BJ)": -6.1, "ωB97M-V in C-PCM": -43.6}, "energy_without_thermal_terms_by_ωB97M-V_kJ_per_mol": -96.7, "centre": "In6", "centre's_charge": 1.6, "centre's_neighbours": [{"atoms": "In6–O5", "group": "OH(Si), which leaves", "length_ang": 2.37, "bond_order": 0.21, "charge": -0.89, "hydrogen_bonds_accepted": 0}, {"atoms": "In6–O7", "group": "OH", "length_ang": 2.101, "bond_order": 0.47, "charge": -0.89, "hydrogen_bonds_accepted": 2, "angle_from_the_leaving_atom": 85}, {"atoms": "In6–O8", "group": "OH", "length_ang": 2.089, "bond_order": 0.51, "charge": -0.94, "hydrogen_bonds_accepted": 1, "angle_from_the_leaving_atom": 82}, {"atoms": "In6–O9", "group": "OH", "length_ang": 2.083, "bond_order": 0.53, "charge": -0.96, "hydrogen_bonds_accepted": 1, "angle_from_the_leaving_atom": 82}, {"atoms": "In6–F10", "group": "F", "length_ang": 2.094, "bond_order": 0.42, "charge": -0.74, "hydrogen_bonds_accepted": 0, "angle_from_the_leaving_atom": 179}]}, {"point": "saddle 3", "what": "Between the two ends of its descents, In6–O5 breaks.", "unstable_mode_per_cm": "56i", "that_mode_mostly_changes": ["O5–In6"], "free_energy_at_25_C_kJ_per_mol": {"ωB97M-V": -5.9, "PBE0-D3(BJ)": -0.6, "r²SCAN-D4": -22.3, "LC-ωPBE-D3(BJ)": 5.3, "ωB97M-V in C-PCM": -32.1}, "energy_without_thermal_terms_by_ωB97M-V_kJ_per_mol": -91.6, "centre": "In6", "centre's_charge": 1.56, "centre's_neighbours": [{"atoms": "In6–O5", "group": "OH(Si), which leaves", "length_ang": 2.657, "bond_order": 0.13, "charge": -0.9, "hydrogen_bonds_accepted": 0}, {"atoms": "In6–O7", "group": "OH", "length_ang": 2.153, "bond_order": 0.41, "charge": -0.9, "hydrogen_bonds_accepted": 2, "angle_from_the_leaving_atom": 81}, {"atoms": "In6–O8", "group": "OH₂", "length_ang": 2.301, "bond_order": 0.26, "charge": -0.74, "hydrogen_bonds_accepted": 0, "angle_from_the_leaving_atom": 70}, {"atoms": "In6–O9", "group": "OH", "length_ang": 2.123, "bond_order": 0.47, "charge": -0.95, "hydrogen_bonds_accepted": 1, "angle_from_the_leaving_atom": 83}, {"atoms": "In6–F10", "group": "F", "length_ang": 2.121, "bond_order": 0.37, "charge": -0.69, "hydrogen_bonds_accepted": 1, "angle_from_the_leaving_atom": 83}, {"atoms": "In6–O12", "group": "OH", "length_ang": 2.088, "bond_order": 0.55, "charge": -1.02, "hydrogen_bonds_accepted": 0, "angle_from_the_leaving_atom": 166}]}, {"point": "the products' complex", "molecules": "InH₇O₅F⁻ + SiH₄O₄ + H₂O", "free_energy_at_25_C_kJ_per_mol": {"ωB97M-V": -18.1, "PBE0-D3(BJ)": -12.0, "r²SCAN-D4": -34.2, "LC-ωPBE-D3(BJ)": -8.3, "ωB97M-V in C-PCM": -42.3}, "energy_without_thermal_terms_by_ωB97M-V_kJ_per_mol": -98.1, "centre": "In6", "centre's_charge": 1.57, "centre's_neighbours": [{"atoms": "In6–O5", "group": "OH(Si), which leaves", "length_ang": 3.995, "bond_order": 0, "charge": -0.97, "hydrogen_bonds_accepted": 0}, {"atoms": "In6–O7", "group": "OH", "length_ang": 2.129, "bond_order": 0.46, "charge": -0.95, "hydrogen_bonds_accepted": 1}, {"atoms": "In6–O8", "group": "OH", "length_ang": 2.128, "bond_order": 0.46, "charge": -0.95, "hydrogen_bonds_accepted": 1}, {"atoms": "In6–O9", "group": "OH₂", "length_ang": 2.37, "bond_order": 0.22, "charge": -0.72, "hydrogen_bonds_accepted": 0}, {"atoms": "In6–F10", "group": "F", "length_ang": 2.091, "bond_order": 0.41, "charge": -0.74, "hydrogen_bonds_accepted": 0}, {"atoms": "In6–O11", "group": "OH", "length_ang": 2.148, "bond_order": 0.41, "charge": -0.89, "hydrogen_bonds_accepted": 2}, {"atoms": "In6–O12", "group": "OH₂", "length_ang": 2.339, "bond_order": 0.25, "charge": -0.74, "hydrogen_bonds_accepted": 0}]}], "barrier": {"at_25_C_kJ_per_mol": {"ωB97M-V": 29.5, "PBE0-D3(BJ)": 28.5, "r²SCAN-D4": 23.0, "LC-ωPBE-D3(BJ)": 27.1, "ωB97M-V in C-PCM": 25.1}, "range_over_the_methods_kJ_per_mol": 6.5, "that_range_as_percent_of_ωB97M-V's_barrier": 22, "by_ωB97M-V_it_runs": "from intermediate 1 to saddle 2", "its_parts_by_ωB97M-V_kJ_per_mol": {"energy_in_a_vacuum": 82.7, "the_continuum": -31.7, "zero_point_energy": -23.7, "thermal_enthalpy": -2.3, "minus_T_times_entropy": 4.4}, "the_same_rise_by_the_structures'_B3LYP-D4_kJ_per_mol": 24.2}, "rates": [{"celsius": 25, "barrier_by_ωB97M-V_kJ_per_mol": 29.5, "log10_of_the_rate_per_second_with_1_mol_per_L_of_etchant": {"ωB97M-V": 7.6, "PBE0-D3(BJ)": 7.8, "r²SCAN-D4": 8.8, "LC-ωPBE-D3(BJ)": 8.0, "ωB97M-V in C-PCM": 8.4}}, {"celsius": 80, "barrier_by_ωB97M-V_kJ_per_mol": 30.3, "log10_of_the_rate_per_second_with_1_mol_per_L_of_etchant": {"ωB97M-V": 8.4, "PBE0-D3(BJ)": 8.6, "r²SCAN-D4": 9.4, "LC-ωPBE-D3(BJ)": 8.8, "ωB97M-V in C-PCM": 9.1}}], "another_path": {"mechanism": "binding first: the metal takes a new group, beside its waters or in place of one, and the bond breaks afterwards", "points": ["the reactants' complex", "saddle 1", "intermediate 1", {"point": "saddle 4", "what": "Between the two ends of its descents, In6–O5 breaks, H22 moves from O11 to O13 and H25 moves from O13 to O5.", "unstable_mode_per_cm": "1146i", "that_mode_mostly_changes": ["O11–H22", "O13–H25", "O5–H25", "O13–H22"], "free_energy_at_25_C_kJ_per_mol": {"ωB97M-V": 7.1, "PBE0-D3(BJ)": 3.5, "r²SCAN-D4": -22.9, "LC-ωPBE-D3(BJ)": 11.2, "ωB97M-V in C-PCM": -19.0}, "energy_without_thermal_terms_by_ωB97M-V_kJ_per_mol": -66.0, "centre": "In6", "centre's_charge": 1.56, "centre's_neighbours": [{"atoms": "In6–O5", "group": "OH(Si), which leaves", "length_ang": 2.447, "bond_order": 0.2, "charge": -0.95, "hydrogen_bonds_accepted": 1}, {"atoms": "In6–O7", "group": "OH", "length_ang": 2.133, "bond_order": 0.46, "charge": -0.96, "hydrogen_bonds_accepted": 1, "angle_from_the_leaving_atom": 87}, {"atoms": "In6–O8", "group": "OH", "length_ang": 2.121, "bond_order": 0.47, "charge": -0.95, "hydrogen_bonds_accepted": 1, "angle_from_the_leaving_atom": 85}, {"atoms": "In6–O9", "group": "OH₂", "length_ang": 2.317, "bond_order": 0.26, "charge": -0.74, "hydrogen_bonds_accepted": 0, "angle_from_the_leaving_atom": 87}, {"atoms": "In6–F10", "group": "F", "length_ang": 2.091, "bond_order": 0.42, "charge": -0.74, "hydrogen_bonds_accepted": 0, "angle_from_the_leaving_atom": 173}, {"atoms": "In6–O11", "group": "OH", "length_ang": 2.179, "bond_order": 0.39, "charge": -0.86, "hydrogen_bonds_accepted": 1, "angle_from_the_leaving_atom": 84}], "other_changing_bonds": [{"atoms": "O5–H25", "length_ang": 1.194, "bond_order": 0.43}, {"atoms": "O11–H22", "length_ang": 1.257, "bond_order": 0.38}, {"atoms": "O13–H22", "length_ang": 1.17, "bond_order": 0.46}, {"atoms": "O13–H25", "length_ang": 1.223, "bond_order": 0.41}]}, "the products' complex"], "barrier_at_25_C_kJ_per_mol": {"ωB97M-V": 39.4, "PBE0-D3(BJ)": 32.7, "r²SCAN-D4": 22.3, "LC-ωPBE-D3(BJ)": 33.0, "ωB97M-V in C-PCM": 38.2}}, "net_reaction": {"about": "That bond's reaction with the neutral reagent, between separate molecules in the continuum with no explicit water, each at 1 mol/L but for water, which is pure. Against eight measured equilibria, ωB97M-V's net reactions are 28 kJ/mol (109%) too favourable for the four in which HF replaces a borate's OH, and 6 (47%) off on average for the rest. Against the NBS tables (Wagman et al., J. Phys. Chem. Ref. Data 11, Suppl. 2, 1982), ωB97M-V in SMD hydrates a lone HF 14 kJ/mol (43%) too weakly, and a water 4 kJ/mol (16%) too strongly, which by itself makes the side with HF too high.", "smiles": "F + O[Si](O)(O)[O][In]([OH])([OH])<-[OH2] >> O[Si](O)(O)O + [OH][In]([OH])(<-[OH2])[F]", "free_energy_at_25_C_kJ_per_mol": {"ωB97M-V": -30.1, "PBE0-D3(BJ)": -27.6, "r²SCAN-D4": -31.3, "LC-ωPBE-D3(BJ)": -30.6, "CCSD(T)": -26.1, "ωB97M-V in C-PCM": -22.4}, "energy_without_thermal_terms_by_ωB97M-V_kJ_per_mol": -13.4}, "starts_in_the_search": 11285, "series": ["M(OH)₂(H₂O)–OSi(OH)₃, in which what changes is the element M", "In(OH)₂(H₂O)–OSi(OH)₃ with each etchant"], "structures_ang": {"the separate cluster": ["O 2.637 -1.007 -1.370", "Si 1.755 -0.518 -0.073", "O 2.946 -0.268 1.030", "O 0.737 -1.738 0.425", "O 0.824 0.752 -0.333", "In -1.187 1.189 -0.263", "O -1.655 2.338 1.352", "O -1.777 -0.872 0.371", "O -1.898 1.380 -2.162", "H 2.163 -1.210 -2.189", "H 2.693 0.093 1.893", "H 1.091 -2.623 0.600", "H -2.436 2.879 1.154", "H -0.930 -1.384 0.488", "H -2.726 1.885 -2.152", "H -2.238 -0.895 1.228"], "the reactants' complex": ["O -1.474 -2.147 1.020", "Si -1.073 -0.720 1.746", "O -2.342 -0.228 2.687", "O 0.131 -0.920 2.844", "O -0.674 0.348 0.608", "In 0.354 -0.092 -1.217", "O 1.479 -0.038 -2.970", "O -1.102 -1.602 -1.563", "O 1.741 -1.678 -0.214", "F 2.450 -0.308 1.805", "O -0.753 1.716 -2.081", "O -1.612 2.767 0.222", "O 1.919 1.294 -0.156", "H -1.383 -2.096 0.022", "H -3.220 -0.259 2.283", "H 1.041 -0.683 2.510", "H 2.181 -0.703 -2.911", "H -2.575 2.780 0.320", "H 1.283 -2.496 0.035", "H 2.101 -1.273 0.637", "H -1.123 2.266 -1.335", "H -0.180 2.302 -2.601", "H -1.322 1.853 0.516", "H -0.769 -2.263 -2.188", "H 2.195 0.789 0.669", "H 2.726 1.392 -0.686"], "saddle 1": ["O 0.880 -0.572 -2.845", "Si 0.116 0.778 -2.285", "O 1.174 1.826 -1.585", "O -0.439 1.630 -3.582", "O -1.044 0.349 -1.241", "In -0.669 -0.962 0.416", "O -2.488 -1.891 0.740", "O 0.184 -1.923 2.301", "O -2.423 2.233 0.062", "F 1.468 0.795 0.784", "O 0.725 -2.093 -0.667", "O -0.872 0.827 1.785", "O 2.660 -0.988 2.206", "H 0.933 -1.259 -2.116", "H 1.389 1.540 -0.656", "H -1.000 1.162 -4.216", "H -3.146 -1.531 0.127", "H -0.238 -1.595 3.112", "H -1.958 1.606 -0.560", "H -2.098 3.115 -0.173", "H 1.152 -1.665 2.368", "H 1.542 -2.197 -0.156", "H 0.058 1.130 1.606", "H -1.462 1.475 1.315", "H 2.316 -0.259 1.612", "H 3.239 -1.528 1.648"], "intermediate 1": ["O 1.297 2.977 -1.942", "Si 0.072 2.086 -1.286", "O -0.960 1.869 -2.547", "O -0.595 3.019 -0.104", "O 0.549 0.668 -0.678", "In -0.572 -1.113 -0.504", "O -2.126 -0.810 0.852", "O 0.158 -2.853 -1.366", "O 0.659 -1.726 1.336", "F -1.762 -0.596 -2.208", "O 2.450 -3.230 -0.084", "O 1.293 0.840 1.961", "O -1.451 1.490 2.006", "H 1.886 3.441 -1.329", "H -1.362 0.962 -2.555", "H -0.961 2.530 0.676", "H -2.956 -0.684 0.366", "H 0.073 -2.808 -2.330", "H 1.440 -2.244 1.018", "H 1.004 -0.888 1.738", "H 2.529 -4.156 0.191", "H 1.653 -3.198 -0.688", "H 1.191 0.886 0.979", "H 0.405 1.126 2.263", "H -1.779 0.625 1.611", "H -2.135 1.787 2.624"], "saddle 2": ["O 2.412 -0.051 -1.764", "Si 2.206 -0.334 -0.163", "O 3.577 0.087 0.635", "O 1.982 -1.918 0.188", "O 0.868 0.469 0.336", "In -1.129 -0.010 -0.758", "O -0.074 0.060 -2.611", "O -2.013 0.075 1.380", "O -1.613 -2.491 2.021", "F -3.058 -0.397 -1.450", "O -1.448 2.161 -0.724", "O -0.609 -2.058 -0.366", "O 0.557 2.858 0.419", "H 1.514 0.035 -2.225", "H 4.018 0.911 0.382", "H 1.027 -2.164 0.002", "H -0.291 0.879 -3.081", "H -0.881 -2.627 -1.101", "H -0.882 -2.661 2.634", "H -1.899 -0.826 1.796", "H -2.254 2.390 -0.236", "H -0.500 2.624 -0.124", "H -1.516 0.692 1.941", "H -1.196 -2.472 1.106", "H 0.827 1.622 0.440", "H 0.372 3.147 1.325"], "intermediate 2": ["O -2.317 -0.663 1.415", "Si -0.797 -1.088 1.808", "O -0.783 -0.924 3.439", "O -0.391 -2.585 1.323", "O 0.320 -0.102 1.087", "In 1.577 -0.378 -0.903", "O -0.165 0.281 -1.876", "O 1.641 -2.362 -0.254", "O 2.743 1.121 -0.045", "F 2.707 -0.661 -2.643", "O 0.761 2.471 1.195", "O -2.582 -0.598 -1.239", "O -0.901 2.713 -1.004", "H -2.501 -0.644 0.433", "H 0.017 -1.191 3.916", "H 0.401 -2.619 0.685", "H -0.027 0.288 -2.835", "H 1.711 -2.960 -1.014", "H 3.340 1.492 -0.712", "H 1.592 2.180 0.733", "H 0.146 2.695 0.455", "H 0.358 0.886 1.280", "H -2.695 -1.491 -1.597", "H -1.663 -0.312 -1.523", "H -1.837 2.639 -0.766", "H -0.654 1.812 -1.358"], "saddle 3": ["O -2.708 -0.581 -0.994", "Si -2.210 -0.237 0.518", "O -3.524 0.381 1.274", "O -1.636 -1.514 1.354", "O -0.938 0.817 0.423", "In 1.067 -0.158 -1.022", "O 0.701 -1.863 0.242", "O 1.866 0.851 0.886", "O -0.497 -0.678 -2.360", "F 1.137 1.822 -1.779", "O 2.457 -1.442 2.170", "O 2.927 -0.628 -1.845", "O -0.992 3.075 -0.977", "H -1.916 -0.636 -1.631", "H 2.030 -1.565 3.032", "H -0.720 -1.774 1.009", "H 0.733 -2.672 -0.292", "H 2.165 0.121 1.496", "H -0.506 -0.052 -3.100", "H 1.792 -1.768 1.493", "H -0.135 2.734 -1.351", "H -1.083 1.700 -0.022", "H 3.172 -1.528 -1.582", "H 1.059 1.209 1.297", "H -3.483 0.520 2.232", "H -0.758 3.867 -0.471"], "the products' complex": ["O 2.350 1.548 -1.502", "Si 2.894 0.559 -0.323", "O 4.503 0.887 -0.222", "O 2.697 -1.018 -0.710", "O 2.199 0.894 1.123", "In -1.180 -0.167 -0.724", "O -0.171 1.217 -1.989", "O 0.221 -1.766 -0.809", "O -2.959 1.363 -0.393", "F -2.467 -0.857 -2.221", "O -0.407 0.689 1.087", "O -2.550 -1.468 0.654", "O -1.161 -1.053 2.917", "H 1.364 1.436 -1.738", "H 5.023 0.406 0.438", "H 1.732 -1.350 -0.736", "H -0.332 0.996 -2.918", "H 0.029 -2.402 -0.104", "H -2.650 2.284 -0.381", "H -3.583 1.316 -1.137", "H -0.798 1.560 1.253", "H -0.785 -0.343 2.312", "H -2.114 -1.506 1.549", "H -2.617 -2.386 0.346", "H 1.190 0.828 1.147", "H -0.429 -1.667 3.079"], "saddle 4": ["O 1.578 0.768 -2.465", "Si 1.939 -0.063 -1.103", "O 3.454 0.431 -0.709", "O 1.933 -1.688 -1.312", "O 0.809 0.260 0.039", "In -1.476 -0.335 -0.602", "O -1.028 0.520 -2.503", "O -0.629 -2.208 -1.125", "O -1.724 -1.192 1.537", "F -3.488 -0.821 -0.905", "O -1.976 1.602 0.260", "O 0.828 -1.213 2.303", "O 0.206 2.437 0.864", "H 0.573 0.765 -2.605", "H 3.924 -0.048 -0.010", "H 0.986 -2.041 -1.244", "H -1.487 1.369 -2.583", "H -0.845 -2.859 -0.442", "H -0.829 -1.234 1.977", "H -2.269 -0.617 2.099", "H -2.563 1.504 1.025", "H -0.901 2.125 0.650", "H 1.070 -0.656 3.058", "H 0.958 -0.641 1.502", "H 0.630 1.360 0.469", "H 0.324 2.475 1.826"]}, "run_times": ["search by a learned potential (OrbMol-v2) plus a model of solvation (26 atoms): 550 s on 32 vCPUs (Intel Xeon).", "convergence of saddles, with the descents to their ends, by B3LYP-D4 in C-PCM water, in PySCF, 7 runs (26 atoms): 416 to 1,144 s each on 8 vCPUs (AMD EPYC, Intel Xeon).", "relaxation of the lowest candidates by B3LYP-D4 in C-PCM water, in PySCF, 7 runs (16 to 26 atoms): 322 to 517 s each on 8 vCPUs (AMD EPYC, Intel Xeon).", "search by a learned potential (OrbMol-v2) plus a model of solvation, 5 runs (10 to 26 atoms): 97 to 2,099 s each on 16 vCPUs (AMD EPYC, Intel Xeon).", "vibrations by B3LYP-D4 in C-PCM water, in PySCF, 11 runs (26 atoms): 534 to 1,297 s each on 32 vCPUs (AMD EPYC, Intel Xeon).", "def2-TZVPD single points in PySCF, in four functionals in SMD water, and in ωB97M-V also in C-PCM and a vacuum, 13 runs (26 atoms): 542 to 828 s each on 8 vCPUs (AMD EPYC, Intel Xeon).", "vibrations by B3LYP-D4 in C-PCM water, in PySCF (16 atoms): 170 s on 16 vCPUs (AMD EPYC).", "relaxation of the lowest candidates by B3LYP-D4 in C-PCM water, in PySCF, 5 runs (2 to 10 atoms): 12 to 149 s each on 4 vCPUs (AMD EPYC, Intel Xeon).", "vibrations by B3LYP-D4 in C-PCM water, in PySCF, 4 runs (2 to 10 atoms): 7 to 145 s each on 4 vCPUs (AMD EPYC, Intel Xeon).", "search by a learned potential (OrbMol-v2) plus a model of solvation, 3 runs (2 to 9 atoms): 11 to 208 s each on 4 vCPUs (AMD EPYC).", "def2-TZVPD single points in PySCF, in four functionals in SMD water, and in ωB97M-V also in C-PCM and a vacuum, 5 runs (2 to 16 atoms): 11 to 382 s each on 4 vCPUs (AMD EPYC, Intel Xeon)."]}